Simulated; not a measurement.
{"material": "amorphous La₂O₃ on GaN", "family": "amorphous insulators on GaN and silicon carbide", "design": {"channel": "GaN", "host": "La", "guest": null, "share": 0.3, "nitrogen": 0}, "what": "one cell of amorphous La₂O₃", "formula": "La36O54", "method": "Quenched from the melt with the learned potential PET-MAD, which also gave the vibrations, and relaxed with its cell in r²SCAN (our DFT code). The gap with vibrations is from one snapshot, so its difference from the gap at rest is noisy. A gap is at Γ. It passes over one filled level for every 20 anions, and up to as many empty ones that are spread over fewer than ten atoms. The optical permittivity is from r²SCAN in VASP.", "check_against_measurements": {"summary": "Barriers for holes were compared with 18 photoemission values from three groups, mostly of simple oxides on GaN. A change of insulator within one group's values was 0.63 eV off, against 1.03 eV for predicting no change, but among the metal oxides alone it was hardly better than predicting no change. Barriers for electrons failed the same check (1.6 eV off, no better than no change), and oxynitrides, the interface's own dipole and the other properties are unchecked.", "properties": {"barrier for holes": {"bar": "missed, with an error in a change of 0.63 eV, where 0.5 was allowed and predicting no change gives 1.03", "least_change_taken_as_resolved": "0.65 eV"}}, "failed": {"barrier for electrons": "an error in a change of 1.63 eV, against a bar of 0.50 and 1.60 for predicting no change"}}, "caveats": ["The hybrid's gaps of these glasses can miss those of real films by about 2 eV either way. Silica's is 9.9 eV against a measured 8.9 (Afanas'ev and Stesmans, 2000), and MgO's barriers on GaN are 2.3 eV for holes and 0.1 for electrons, against a measured 1.2 and 2.8 (Supardan and colleagues, 2019)."], "caution": "Some of these results are doubtful; see the notes after them.", "quench_ps": 14.1, "partly_crystallised": false, "density_g_cm3": 6.131, "optical_permittivity_zz": 4.214, "gap_ev": {"r2scan": 3.713, "hse06": 4.692, "dielectric_dependent_pbe0": 5.318, "dielectric_dependent_pbe0_with_vibrations": 5.194}, "cations": {"La": {"anions_around": 6.083, "median_bond_angstrom": 2.441}}, "largest_force_left_ev_angstrom": 0.048, "structure_from_learned_potential": {"lattice_angstrom": [[11.601, 0.0, 0.0], [0.0, 11.601, 0.0], [0.0, 0.0, 11.601]], "sites_fractional": [["O", 0.0944, 0.3891, 0.6023], ["O", 0.5148, 0.2624, 0.7036], ["La", 0.9079, 0.4287, 0.0163], ["La", 0.2383, 0.3103, 0.4766], ["O", 0.1385, 0.1347, 0.3602], ["La", 0.3931, 0.49, 0.295], ["La", 0.0563, 0.2916, 0.7793], ["La", 0.6625, 0.6851, 0.4698], ["O", 0.3073, 0.3075, 0.2898], ["O", 0.0947, 0.7617, 0.3626], ["O", 0.9147, 0.6034, 0.129], ["La", 0.8857, 0.4159, 0.5374], ["O", 0.9999, 0.9369, 0.8902], ["La", 0.513, 0.8006, 0.2347], ["La", 0.1406, 0.5706, 0.6924], ["La", 0.9417, 0.233, 0.2816], ["O", 0.7503, 0.7597, 0.6347], ["O", 0.3907, 0.1584, 0.1041], ["O", 0.0416, 0.4932, 0.8693], ["La", 0.6037, 0.2969, 0.5051], ["La", 0.5778, 0.2739, 0.1392], ["O", 0.2968, 0.9319, 0.6923], ["O", 0.8788, 0.2726, 0.6769], ["O", 0.7817, 0.0666, 0.7926], ["O", 0.3102, 0.8923, 0.289], ["O", 0.5898, 0.1946, 0.9564], ["O", 0.2234, 0.5369, 0.4164], ["O", 0.0908, 0.4023, 0.1186], ["O", 0.251, 0.5985, 0.1682], ["La", 0.4727, 0.0555, 0.6653], ["O", 0.6863, 0.428, 0.6655], ["O", 0.722, 0.4519, 0.9261], ["O", 0.6732, 0.8438, 0.3505], ["O", 0.5726, 0.4586, 0.1999], ["La", 0.2741, 0.7237, 0.4644], ["La", 0.8876, 0.0645, 1.0], ["O", 0.8621, 0.0019, 0.2357], ["O", 0.5402, 0.9964, 0.2105], ["O", 0.9068, 0.2519, 0.9189], ["La", 0.3831, 0.7713, 0.814], ["La", 0.3826, 0.0942, 0.3055], ["O", 0.4135, 0.4257, 0.0262], ["O", 0.5602, 0.2017, 0.3303], ["La", 0.054, 0.956, 0.2802], ["La", 0.7626, 0.5046, 0.2569], ["La", 0.8624, 0.0898, 0.6057], ["O", 0.4484, 0.7392, 0.0443], ["O", 0.534, 0.9083, 0.809], ["La", 0.4003, 0.2788, 0.8801], ["La", 0.2254, 0.4994, 0.9852], ["La", 0.6954, 0.0415, 0.3479], ["O", 0.198, 0.2303, 0.9191], ["La", 0.5, 0.0088, 0.9962], ["La", 0.1722, 0.0002, 0.5489], ["La", 0.948, 0.7602, 0.5205], ["O", 0.821, 0.7133, 0.9049], ["O", 0.6633, 0.6742, 0.1645], ["La", 0.1939, 0.026, 0.8552], ["O", 0.1251, 0.7573, 0.6054], ["La", 0.1991, 0.2322, 0.1261], ["La", 0.457, 0.4905, 0.6758], ["O", 0.3409, 0.6489, 0.6468], ["La", 0.0677, 0.5759, 0.2698], ["La", 0.8158, 0.7934, 0.1683], ["La", 0.01, 0.7449, 0.9366], ["La", 0.7153, 0.2714, 0.8111], ["O", 0.2942, 0.4389, 0.7832], ["O", 0.6976, 0.4793, 0.439], ["O", 0.0478, 0.1059, 0.1257], ["La", 0.7277, 0.878, 0.8187], ["O", 0.5469, 0.6234, 0.8079], ["La", 0.5636, 0.5735, 0.0122], ["O", 0.3067, 0.9144, 0.9693], ["O", 0.9746, 0.9616, 0.486], ["O", 0.3419, 0.1209, 0.5116], ["O", 0.8422, 0.6711, 0.3658], ["La", 0.7604, 0.5856, 0.763], ["O", 0.2083, 0.6846, 0.9051], ["O", 0.4677, 0.6726, 0.388], ["O", 0.7307, 0.9269, 0.0175], ["O", 0.089, 0.109, 0.682], ["O", 0.7941, 0.3096, 0.1667], ["O", 0.8252, 0.2129, 0.4377], ["O", 0.4271, 0.4005, 0.492], ["La", 0.2531, 0.7922, 0.1124], ["O", 0.3871, 0.094, 0.8408], ["O", 0.9343, 0.5838, 0.6371], ["O", 0.6525, 0.0823, 0.5499], ["O", 0.0431, 0.8201, 0.1181], ["O", 0.9547, 0.4217, 0.346]]}, "structure_after_r2scan": {"lattice_angstrom": [[11.194, 0.055, 0.204], [0.055, 12.207, -0.023], [0.204, -0.023, 11.629]], "sites_fractional": [["O", 0.0995, 0.3896, 0.603], ["O", 0.5336, 0.2792, 0.7114], ["La", 0.8983, 0.4404, 0.0185], ["La", 0.2349, 0.2793, 0.4876], ["O", 0.1712, 0.1022, 0.3762], ["La", 0.3682, 0.4913, 0.318], ["La", 0.0612, 0.3025, 0.7786], ["La", 0.614, 0.7062, 0.5258], ["O", 0.2934, 0.3085, 0.2955], ["O", 0.0775, 0.7654, 0.3511], ["O", 0.8901, 0.5808, 0.1655], ["La", 0.882, 0.4468, 0.5394], ["O", 0.998, 0.9679, 0.8769], ["La", 0.5197, 0.7928, 0.2403], ["La", 0.1556, 0.5624, 0.67], ["La", 0.8984, 0.2741, 0.2833], ["O", 0.7601, 0.7723, 0.6503], ["O", 0.3777, 0.1449, 0.1141], ["O", 0.0404, 0.4803, 0.8636], ["La", 0.5827, 0.2753, 0.4949], ["La", 0.5579, 0.2872, 0.1476], ["O", 0.3186, 0.9382, 0.6895], ["O", 0.8662, 0.2919, 0.6627], ["O", 0.7788, 0.0891, 0.7795], ["O", 0.3191, 0.8762, 0.2962], ["O", 0.6043, 0.1972, 0.9729], ["O", 0.2087, 0.5711, 0.4425], ["O", 0.0872, 0.4084, 0.1129], ["O", 0.2525, 0.5988, 0.1713], ["La", 0.4957, 0.0479, 0.6694], ["O", 0.6709, 0.506, 0.629], ["O", 0.7166, 0.4668, 0.9165], ["O", 0.5891, 0.864, 0.4249], ["O", 0.5453, 0.4669, 0.2106], ["La", 0.2777, 0.7401, 0.4615], ["La", 0.8856, 0.088, 0.9928], ["O", 0.8405, 0.9101, 0.2478], ["O", 0.5457, 0.9764, 0.1993], ["O", 0.9018, 0.2649, 0.9192], ["La", 0.3971, 0.7749, 0.8124], ["La", 0.3822, 0.0726, 0.3035], ["O", 0.4073, 0.4123, 0.0198], ["O", 0.5663, 0.1821, 0.3172], ["La", 0.015, 0.9816, 0.3078], ["La", 0.7259, 0.5262, 0.2801], ["La", 0.8731, 0.11, 0.594], ["O", 0.435, 0.7456, 0.0436], ["O", 0.557, 0.9095, 0.81], ["La", 0.398, 0.2758, 0.8787], ["La", 0.2183, 0.504, 0.9752], ["La", 0.6896, 0.015, 0.35], ["O", 0.193, 0.2237, 0.9258], ["La", 0.5314, 0.0171, 0.9993], ["La", 0.1856, 0.9944, 0.5547], ["La", 0.9444, 0.7571, 0.5222], ["O", 0.8519, 0.739, 0.8982], ["O", 0.6622, 0.6751, 0.1484], ["La", 0.205, 0.0394, 0.8505], ["O", 0.1325, 0.7656, 0.6154], ["La", 0.1875, 0.2389, 0.1366], ["La", 0.4673, 0.4924, 0.6792], ["O", 0.4014, 0.6707, 0.6249], ["La", 0.065, 0.5745, 0.272], ["La", 0.8399, 0.7724, 0.1043], ["La", 0.0614, 0.7798, 0.8672], ["La", 0.7181, 0.2798, 0.8149], ["O", 0.2921, 0.4227, 0.7834], ["O", 0.7467, 0.3621, 0.41], ["O", 0.0114, 0.1258, 0.1538], ["La", 0.7619, 0.8993, 0.8067], ["O", 0.5446, 0.6258, 0.8247], ["La", 0.5423, 0.5735, 0.0193], ["O", 0.2433, 0.8773, 0.9385], ["O", 0.9807, 0.9526, 0.5203], ["O", 0.377, 0.1254, 0.5165], ["O", 0.7968, 0.6323, 0.4329], ["La", 0.7659, 0.6042, 0.776], ["O", 0.226, 0.6557, 0.8528], ["O", 0.4741, 0.654, 0.3763], ["O", 0.7386, 0.9515, 0.0016], ["O", 0.1186, 0.1325, 0.6674], ["O", 0.7684, 0.3446, 0.1567], ["O", 0.8736, 0.1146, 0.3846], ["O", 0.4108, 0.395, 0.5014], ["La", 0.2419, 0.7874, 0.1212], ["O", 0.4051, 0.0913, 0.8484], ["O", 0.9499, 0.5985, 0.6503], ["O", 0.6665, 0.0978, 0.5436], ["O", 0.0499, 0.7552, 0.0628], ["O", 0.9916, 0.417, 0.3659]]}, "notes_on_the_results": {"known_limit": "Against 12 measured cases on GaN and SiC, ten of this method's conduction edges were within about 0.8 eV, as often high as low. MgO's was about 3 eV too low, and that of an oxide of Al and Ti 1.5 eV too high. So a change in the barrier for electrons between insulators was no better than predicting none. "}, "run_times": ["r²SCAN and HSE06 on the channel's crystal in our DFT code (4 atoms): 11 s on 16 vCPUs (Intel Xeon).", "melt, quench and vibrations of the glass with PET-MAD, 6 runs (90 atoms): 837 to 2,904 s each on 4 vCPUs (AMD EPYC, Intel Xeon).", "r²SCAN relaxation of the glass in our DFT code, 6 runs (90 atoms): 275 to 450 s each on 16 vCPUs (AMD EPYC, Intel Xeon).", "levels of the glass in our DFT code, once with HSE06 and twice with dielectric-dependent PBE0, 6 runs (90 atoms): 260 to 976 s each on 16 vCPUs (AMD EPYC, Intel Xeon).", "melt and quench of the insulator on the channel with PET-MAD, 10 runs (272 atoms): 720 to 1,676 s each on 16 vCPUs (AMD EPYC, Intel Xeon).", "r²SCAN relaxation of the stack in our DFT code, 10 runs (362 atoms): 580 to 2,329 s each on 16 vCPUs (AMD EPYC, Intel Xeon)."]}